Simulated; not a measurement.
{"formula": "CdZnO2", "space_group": "Pna2_1", "property": "point defect", "of": {"defect": "interstitial Zn"}, "method": {"name": "HSE06 supercell at one k-point, with the atoms held where r²SCAN left them after a search in PBEsol, and corrected for its size", "program": "VASP 6.6.1, with our DFT code for the band gap and the permittivities, and pydefect 0.10.1 for the correction"}, "notes": ["Only its likeliest places were calculated, so a lower one may have been missed. Only the nearest neighbours are listed, so longer bonds may be left out.", "A shallow level's depth isn't the hybrid's own, since the model takes its mass and permittivity from the study in r²SCAN.", "The remaining notes are on the crystal's structure and ground state.", "The gap of an oxide of Zn, Cd, In or tetravalent Sn in r²SCAN is often half the real one."], "caution": "Some of these results are doubtful; see the notes after them.", "structure": {"cell": {"a": 5.896, "b": 6.891, "c": 5.452}, "sites": [["Cd", "4a", 0.0898, 0.1229, 0], ["Zn", "4a", 0.0765, 0.6266, 0.0028], ["O", "4a", 0.0614, 0.6076, 0.3634], ["O", "4a", 0.1004, 0.1423, 0.4069]], "relaxed_in": "r²SCAN", "starting_structure": "a calculated one from the Alexandria database"}, "values": {"host_band_gap_eV": 1.6, "stable_charges": [2, 1, 0], "further_charges_may_be_stable": true, "transition_levels": [{"charges": "+2/+1", "above_valence_band_eV": 1.53, "below_conduction_band_eV": 0.07, "kind": "shallow donor"}, {"charges": "+1/0", "above_valence_band_eV": 1.58, "below_conduction_band_eV": 0.02, "kind": "shallow donor"}]}, "ground_state": {"method": "r²SCAN", "program": "our DFT code", "energy_above_hull_meV_per_atom": 41, "magnetic_order": "none"}, "notes_on_the_results": {"notes": ["Charges from +2 to 0 were calculated, in a supercell of 64 atoms whose images lie 10.6 Å apart. There, at one mean-value k-point, away from Γ, VASP relaxed six defect structures with PBEsol, and then, with r²SCAN, the best at each charge that the defect held. A relaxation stops, often at its first step in the second functional, once it is predicted to gain under 4 meV more in the first or 8 meV in the second, and that gain is counted. One that runs out of steps may have up to 50 meV left. The size correction (after Kumagai and Oba) uses a static permittivity of 10.1 to 11.1 by axis, from our DFT code's perturbation theory with r²SCAN. That functional gives this crystal a direct gap of only 0.48 eV, so the permittivity is a rough one, from a coarse k-mesh that avoids the points of high symmetry.", "VASP then ran HSE06 on two of the defect's structures and on the perfect cell, with the atoms held. Those are the states that were stable in r²SCAN or might become so, and the hybrid hasn't tested any other charge. The valence-band top is the perfect cell's highest level, moved by r²SCAN's step from its k-point to the true top, and the gap of 1.6 eV is HSE06's by our DFT code.", "As the Fermi level rises through the gap, the defect's charge goes from +2 to +1, then 0. (+2/+1) is shallow: no deeper state of its electron was found, and a hydrogen-like model with a calculated band mass of 0.13 free-electron masses binds it by roughly 0.067 eV. (+1/0) is shallow: no deeper state of its electron was found, and a hydrogen-like model with a calculated band mass of 0.13 free-electron masses binds it by roughly 0.017 eV. No negative state was found to be stable in the gap.", "Counting from the valence-band top, the study from r²SCAN's energies, in the same gap, has (+2/+1) shallow, about 0.067 eV from the conduction-band bottom by a hydrogen-like model; (+1/0) shallow, about 0.017 eV from the conduction-band bottom by a hydrogen-like model.", "At a charge of +2, it has 5 O at 2.01 to 2.40 Å.", "In HSE06 some of the charge is in a band at a charge of +1, so that state is left out.", "No run was made at a negative charge, since the search stops where PBEsol shows no level of the defect's own for more electrons, so such a state isn't ruled out.", "These further numbers aren't settled. A state at a charge of +1 isn't counted, since some of the charge is in a band. If it is counted, then by HSE06's own states, at +2 and +1, (+2/+1) lies 0.18 eV inside the conduction band. The energy of so spread an electron depends on the cell. At its one k-point, the perfect crystal's lowest empty level lies 0.95 eV above the conduction-band bottom, and the electron gains up to 0.15 eV by exchange with itself.", "The remaining notes are on the crystal's structure and ground state.", "Learned potentials relaxed some other structures of this formula and put them higher, and DFT didn't calculate them, so one may still be lower."], "on_the_method": {"known_error": "This sort of defect wasn't checked systematically, but donors' levels deeper than 0.1 eV were 0.3 eV from measured ones on average, and anion vacancies' 0.5 eV."}}, "run_times": {"this_property": ["Our DFT code, r²SCAN single point (16 atoms, 48 k-points): 11 s on 4 vCPUs (AMD EPYC).", "Our DFT code, HSE06 single point (16 atoms, 90 k-points): 1.8 min on 16 vCPUs (AMD EPYC).", "Our DFT code, r²SCAN single point with band energies (16 atoms, 108 k-points, bands at 4 k-points): 20 s on 4 vCPUs (AMD EPYC).", "Our DFT code, r²SCAN DFPT permittivity and Born charges with their ground state (16 atoms, 32 k-points): 2.6 min on 16 vCPUs (AMD EPYC).", "Our DFT code, r²SCAN DFPT Γ-point phonons with their ground state (16 atoms, 32 k-points): 14 min on 16 vCPUs (AMD EPYC).", "pydefect, finite-size charge corrections, 7 runs: 2 to 3 s each on 4 vCPUs, summing to 16 s.", "Its runs, timed or not, include those on the perfect crystal, and the semilocal search for the defect's structures."]}}